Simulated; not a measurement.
{"series": "Wet etching by H₂O₂, as an oxidant, with no further water molecules: In(OH)₂(H₂O) bound to an element of group V", "what_changes": "the group that leaves", "about": "These values are gathered from the members' own records, and the series may have further members that aren't given here. A pair of members is compared in the methods that have both. The methods disagree on it if two put it in opposite orders, each by more than any stated margin, and it's otherwise too close to tell if one is within that margin. Signs are counted likewise. A percentage is null where the mean size is within the margin. Agreement between methods doesn't show that they're right.", "quantities": [{"quantity": "the free-energy barrier at 25 °C, in kJ/mol, as the largest rise from the separate reactants, their complex or an intermediate", "methods_and_checks": ["Each cluster is a free molecule, whose name gives the bond that breaks after a dash, or as atoms 1 and 2 of its SMILES, and one step's rate isn't a film's etch rate. The functionals' values are def2-TZVPD single points by PySCF 2.15.1, in SMD water unless another continuum is named, on B3LYP-D4's structures, which a learned potential proposed, and with B3LYP-D4's vibrations. Any CCSD(T) is Psi4 1.11's DLPNO, with MP2's correction to the basis limit and ωB97M-V's solvation. The separate reactants are the cluster alone, and the etchant with its waters, each at 1 mol/L but for water, which is pure. Every method's barrier is along the path whose top is the lowest found by ωB97M-V, though it may start from a minimum beside that path, and every method's highest free energy is on that same path, which needn't be the lowest by the other methods. These calculations missed their check against measurements. ωB97M-V's barriers are 13 kJ/mol (17%) off on average for molecules in water, and order 49 of 53 clearly different pairs rightly, but its differences are about as far off as the measured ones are large. Against films' etch rates it's 27 kJ/mol (30%) off for Si, Ge and their compounds, and 44 (54%) too low for metals' oxides. It orders only 24 of 35 clear pairs of films rightly, and wrongly makes nitride faster than silica in dilute HF, and Ge slower than Si in H₂O₂.", "A metal starts with at most four neighbours here, fewer than it has in many solids, and so may react far more easily than its film. Its levels include its uptake of water, which is taken to be fast, so they aren't like for like with a nonmetal's. It can take up only the case's own few waters, which it shares with any second metal, so it may still have too few.", "In our oxidations by peroxides, ωB97M-V is on average 14 kJ/mol (about 12% of the barrier) above CCSD(T) at 100 highest saddles whose O–O is over 1.7 Å, by up to 49, but on average level with it at 292 shorter ones. So a barrier with a long O–O is probably too high, and its choice between two mechanisms with unlike O–O lengths is unreliable.", "The products' complex is the lowest oxidised form that was found, which may lie further steps beyond the last saddle."], "members": [{"member": "In(OH)₂(H₂O)–PH₂", "note": "Oxidation in several steps. Its record lists a doubt.", "ωB97M-V": 129.6, "PBE0-D3(BJ)": 113.1, "LC-ωPBE-D3(BJ)": 144.1, "CCSD(T)": 114.6, "ωB97M-V in C-PCM": 121.7}, {"member": "In(OH)₂(H₂O)–AsH₂", "note": "Oxidation in several steps. Its record lists a doubt.", "ωB97M-V": 127.8, "PBE0-D3(BJ)": 100.5, "r²SCAN-D4": 72.2, "LC-ωPBE-D3(BJ)": 145.7, "CCSD(T)": 102.4, "ωB97M-V in C-PCM": 134.4}]}, {"quantity": "the path's highest free energy above the separate reactants at 25 °C, in kJ/mol", "methods_and_checks": ["Each cluster is a free molecule, whose name gives the bond that breaks after a dash, or as atoms 1 and 2 of its SMILES, and one step's rate isn't a film's etch rate. The functionals' values are def2-TZVPD single points by PySCF 2.15.1, in SMD water unless another continuum is named, on B3LYP-D4's structures, which a learned potential proposed, and with B3LYP-D4's vibrations. Any CCSD(T) is Psi4 1.11's DLPNO, with MP2's correction to the basis limit and ωB97M-V's solvation. The separate reactants are the cluster alone, and the etchant with its waters, each at 1 mol/L but for water, which is pure. Every method's barrier is along the path whose top is the lowest found by ωB97M-V, though it may start from a minimum beside that path, and every method's highest free energy is on that same path, which needn't be the lowest by the other methods. These calculations missed their check against measurements. ωB97M-V's barriers are 13 kJ/mol (17%) off on average for molecules in water, and order 49 of 53 clearly different pairs rightly, but its differences are about as far off as the measured ones are large. Against films' etch rates it's 27 kJ/mol (30%) off for Si, Ge and their compounds, and 44 (54%) too low for metals' oxides. It orders only 24 of 35 clear pairs of films rightly, and wrongly makes nitride faster than silica in dilute HF, and Ge slower than Si in H₂O₂.", "A metal starts with at most four neighbours here, fewer than it has in many solids, and so may react far more easily than its film. Its levels include its uptake of water, which is taken to be fast, so they aren't like for like with a nonmetal's. It can take up only the case's own few waters, which it shares with any second metal, so it may still have too few.", "In our oxidations by peroxides, ωB97M-V is on average 14 kJ/mol (about 12% of the barrier) above CCSD(T) at 100 highest saddles whose O–O is over 1.7 Å, by up to 49, but on average level with it at 292 shorter ones. So a barrier with a long O–O is probably too high, and its choice between two mechanisms with unlike O–O lengths is unreliable.", "The products' complex is the lowest oxidised form that was found, which may lie further steps beyond the last saddle."], "members": [{"member": "In(OH)₂(H₂O)–PH₂", "ωB97M-V": 129.6, "PBE0-D3(BJ)": 113.1, "LC-ωPBE-D3(BJ)": 144.1, "CCSD(T)": 114.6, "ωB97M-V in C-PCM": 121.7}, {"member": "In(OH)₂(H₂O)–AsH₂", "ωB97M-V": 127.8, "PBE0-D3(BJ)": 98.7, "r²SCAN-D4": 65.2, "LC-ωPBE-D3(BJ)": 145.7, "CCSD(T)": 102.4, "ωB97M-V in C-PCM": 134.2}]}, {"quantity": "the free energy of the whole reaction with the neutral reagent, between separate molecules with no explicit water at 25 °C, in kJ/mol", "methods_and_checks": ["Each cluster is a free molecule, whose name gives the bond that breaks after a dash, or as atoms 1 and 2 of its SMILES, and one step's rate isn't a film's etch rate. The functionals' values are def2-TZVPD single points by PySCF 2.15.1, in SMD water unless another continuum is named, on B3LYP-D4's structures, which a learned potential proposed, and with B3LYP-D4's vibrations. Any CCSD(T) is Psi4 1.11's DLPNO, with MP2's correction to the basis limit and ωB97M-V's solvation. The separate reactants are the cluster alone, and the etchant with its waters, each at 1 mol/L but for water, which is pure.", "Against eight measured equilibria, ωB97M-V's net reactions are 28 kJ/mol (109%) too favourable for the four in which HF replaces a borate's OH, and 6 (47%) off on average for the rest."], "members": [{"member": "In(OH)₂(H₂O)–PH₂", "ωB97M-V": -296.6, "PBE0-D3(BJ)": -282.3, "r²SCAN-D4": -287.9, "LC-ωPBE-D3(BJ)": -300.1, "CCSD(T)": -305.8, "ωB97M-V in C-PCM": -290.0}, {"member": "In(OH)₂(H₂O)–AsH₂", "note": "The form of [OH][In]([OH])(<-[OH2])[O][AsH2] that is used has OH(As)(In) and OH(In) in place of the named form's O(As)(In) and OH₂(In), since none was found that is clearly lower by ωB97M-V.", "ωB97M-V": -264.9, "PBE0-D3(BJ)": -246.2, "r²SCAN-D4": -252.5, "LC-ωPBE-D3(BJ)": -268.7, "CCSD(T)": -273.3, "ωB97M-V in C-PCM": -247.3}], "agreement": {"margin": 4.0, "all methods": {"on_each_member's_sign": {"agree": 2, "disagree": 0}, "on_each_pair's_order": {"agree": 1, "disagree": 0}}, "PBE0-D3(BJ) against ωB97M-V": {"on_each_member's_sign": {"agree": 2, "disagree": 0}, "on_each_pair's_order": {"agree": 1, "disagree": 0}, "mean_difference": 16.5, "mean_absolute_difference_as_percent_of_the_mean_size": 5.9, "mean_absolute_difference_in_changes_between_members_as_percent_of_their_mean_size": 13.9}, "r²SCAN-D4 against ωB97M-V": {"on_each_member's_sign": {"agree": 2, "disagree": 0}, "on_each_pair's_order": {"agree": 1, "disagree": 0}, "mean_difference": 10.6, "mean_absolute_difference_as_percent_of_the_mean_size": 3.8, "mean_absolute_difference_in_changes_between_members_as_percent_of_their_mean_size": 11.7}, "LC-ωPBE-D3(BJ) against ωB97M-V": {"on_each_member's_sign": {"agree": 2, "disagree": 0}, "on_each_pair's_order": {"agree": 1, "disagree": 0}, "mean_difference": -3.65, "mean_absolute_difference_as_percent_of_the_mean_size": 1.3, "mean_absolute_difference_in_changes_between_members_as_percent_of_their_mean_size": 0.9}, "CCSD(T) against ωB97M-V": {"on_each_member's_sign": {"agree": 2, "disagree": 0}, "on_each_pair's_order": {"agree": 1, "disagree": 0}, "mean_difference": -8.8, "mean_absolute_difference_as_percent_of_the_mean_size": 3.1, "mean_absolute_difference_in_changes_between_members_as_percent_of_their_mean_size": 2.5}, "ωB97M-V in C-PCM against ωB97M-V": {"on_each_member's_sign": {"agree": 2, "disagree": 0}, "on_each_pair's_order": {"agree": 1, "disagree": 0}, "mean_difference": 12.1, "mean_absolute_difference_as_percent_of_the_mean_size": 4.3, "mean_absolute_difference_in_changes_between_members_as_percent_of_their_mean_size": 34.7}}}]}